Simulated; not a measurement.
{"formula": "CaMg9Pd3", "space_group": "C2/m", "property": "Bader charges", "method": {"name": "r²SCAN, with Bader's analysis of the density", "program": "our DFT code", "known_error": "In our tests on over 100 crystals, our DFT code's and VASP's mean charges of an element differed by 0.01 e in the median, and by about 0.3 e at most, in perchlorates, where our DFT code's match a calculation with all the electrons."}, "notes": ["Sites are numbered by element in the order of the structure's list, and are given only where an element's atoms differ by 0.05 e or more.", "A Bader charge is not an oxidation state: in a salt it's usually smaller, and in an alloy it also counts how the atoms share the space.", "Our own script averages the atoms' charges, and gives any maximum of the density on a bond between two like atoms of a non-metal or metalloid to those atoms.", "Electrons between the atoms, as in an electride, count as an atom's unless the density has a maximum there."], "values": {"mean_charges_e": {"Ca": 1.33, "Mg": 1.14, "Pd": -3.88}, "charges_of_unlike_sites_e": {"Mg1": 0.94, "Mg2": 1.2, "Mg3": 1.14, "Pd1": -5.38, "Pd2": -3.13}, "mean_basin_volumes_Å3": {"Ca": 16.0, "Mg": 10.7, "Pd": 50.3}}, "structure": {"cell": {"a": 5.642, "b": 13.855, "c": 7.3, "beta": 112.48}, "sites": [["Ca", "2a", 0, 0, 0], ["Mg", "2c", 0, 0, 0.5], ["Mg", "8j", 0.0939, 0.3866, 0.2143], ["Mg", "8j", 0.1688, 0.1765, 0.327], ["Pd", "2d", 0, 0.5, 0.5], ["Pd", "4e", 0.25, 0.25, 0]], "relaxed_in": "r²SCAN", "starting_structure": "a calculated one from the Alexandria database"}, "ground_state": {"method": "r²SCAN", "program": "our DFT code", "energy_above_hull_meV_per_atom": 38, "magnetic_order": "none"}, "run_times": {"this_property": ["Our DFT code, r²SCAN single point with Bader charges (13 atoms, 375 k-points): 23 s on 16 vCPUs (AMD EPYC)."]}}